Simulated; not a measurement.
{"film": "amorphous Sn–Zn oxide (Sn:Zn = 1:1)", "defect": "a proton", "series": "Protons in whole cells of amorphous oxides, from film to film", "method": "Plane-wave PAW DFT in our DFT code, at the one k-point (¼, ¼, ¼) and at the film's own fixed lattice. r²SCAN found the structures, with the middle of a smooth cutoff at 330 eV in the searches and then at 540 eV. HSE06, DD-PBE0 and HISS are single points at those structures, at 510 eV. DD-PBE0 has 1/ε∞ = 0.263 of exact exchange, by the film's calculated ε∞, and HISS is a double range-separated hybrid. An even number of electrons was relaxed without spin, and then tested for a lower magnetic state in r²SCAN, but not in the hybrids. \"HSE06, relaxed\" has each structure converged again in HSE06. The search alone was at the k-point (½, ½, ½). A site is named by the metals about its O in the perfect film. The proton was relaxed from three starts on every O, and from more on the lower ones, with no anneal of the film. The hydride was relaxed in holes throughout the cell, and again about the lowest. A minimum or a hop wasn't kept if its atoms that move over 0.5 Å are 20 or more, and form a chain across the cell, and so join their own images. A glass can relax for good when it's disturbed. So at low or limiting minima the defect was undone and the film relaxed, and any gain of over 0.05 eV was added back there, and at each minimum that is nearer to that film than to the first. That test can miss a gain, so a low site may still owe some of its depth to one. It can also find a gain that a form hadn't taken, which puts that form too high. At −1, H was also searched throughout the cell as a hydroxyl beside two electrons that metals trap, mostly by drawing two metals together as the O between them made way, or by making room for a lone pair on any Sn, Sb or Ge. That search was at (¼, ¼, ¼), and passed over any form whose undoing left the glass itself lower. Each such form has its own correction for images. It had no hops, so how fast it arises is unknown. Hops between those minima were then tried in rounds, the likeliest to carry the flow first, by nudged elastic bands or from guessed saddles, and each saddle was converged and relaxed down both sides. It gets the lesser of their gains, and lies no lower than either. A converged elastic band also joins its own ends, at its top, and a low one that failed to was run longer, with twice the images. A band can step over a narrow saddle or a gain, or pass through a minimum or a hop that spans the cell, and so may join its ends too low. The search paired only minima whose O lie within 3.5 Å in the perfect film, and tried at most two hops between two O. But the film can shift two O together, so a last stage also allowed pairs whose O lie further apart, and any hop that was guessed to be low. It tried those that were likely to lower the way across, in up to six rounds. The long-range barrier is the top of the lowest way that was found from a site to its own periodic image, over the cell's lowest site, without the zero-point energy. The diffusivity D is that of one defect in equilibrium on the whole periodic network, as the mean of three axes. The search aims at the lowest way in any direction, so D is often that of one channel, which repeats from cell to cell. Rates are from harmonic transition-state theory with quantum modes and no thermal expansion, times Skodje and Truhlar's tunnelling factor for a parabolic barrier. A prefactor is one saddle's rate divided by exp(−barrier/kT), so it includes the zero-point energy, which the barrier leaves out. Every method's rate has r²SCAN's prefactor, in which any other mode within 15 cm⁻¹ of zero counts as 15. The modes are the whole cell's, at the search's settings. A site's share of the time includes its vibrations' free energy, and a rate from the lowest site counts only for that site's share. Only the sites and saddles that matter most were converged at 540 eV, and have their own hybrids and modes. The rest keep the search's energies, moved as those moved on average, though a hybrid can reorder them by a few tenths of an eV. A step's free energy is never taken as lower than that of either end. Where unconverged minima more than halved D in that way, the weightiest were converged too. A missed hop would make D too low, and a missed deeper site too high. A real film also has rarer and deeper sites than one cell, and other defects that trap, so fewer defects should move more slowly there. A formation energy has the Fermi level at the same method's conduction edge, with the atoms at rest, counts O from ½O₂ and H from ½H₂, and has Kumagai and Oba's correction for a charge's images, as the mean over the cell's converged structures at that charge. The level is the Fermi level at which the lowest forms that were found at the two charges tie, wherever they lie in the cell. It's counted from that edge, so one in the gap is negative. D at the edge is for the Fermi level at the conduction edge, if the proton freely becomes the cell's lowest hydride or, where that was searched, its lowest hydroxyl beside two trapped electrons, which are assumed not to move. It counts H's own three modes in each. A hydride can in fact hop, which may raise it by several decades where the (+1/−1) level is in the gap, while a lower form at −1 would lower it. A metal counts as bonded to O and to H within 2.6 and 2.35 Å for Sn and 2.5 and 2.25 Å for Zn. A bond to O is broken or made if it passes that by 0.15 Å on both sides.", "film's_making": "The film is modelled by 6 cubic and periodic cells of 155 atoms, with no surface and no hydrogen of their own. They're fully oxidised (Sn at +4, Zn at +2), so no cation dopes them, and they have no carriers. A learned potential cooled each from a melt, at 30 K/ps from 1,900 to 700 K, at no pressure. Its cations began mixed at random, and cells so small can't show whether they would separate. r²SCAN relaxed the cells to zero pressure, though a cube keeps a shear stress, mostly of 1 to 2 GPa, and aged them: it put a vacancy (neutral, and +2) or a proton at each O, or a hydride beside each metal atom, relaxed, undid that and relaxed again, and kept forms that were over 0.04 eV lower with no O–O or metal–metal bond. A wider search can still find lower ones. A sputtered or ALD film isn't made so, and its structure may differ.", "known_errors": "The following tests are of the same methods in amorphous In–Ga–Zn oxides, and not in this film. In six cells of different compositions, r²SCAN's search went on with more starts at every O and about 70% more hops, but within its limits on which minima it pairs. That moved the barrier by at most 0.04 eV (3%), and D at 300 °C by at most 0.4 of a decade. An anneal by a learned potential, of 32 ps at up to 900 K, then led to a deeper site in two, by 0.12 and 0.18 eV (9 and 15% of the barrier, and about a decade in D), or in all six, by up to 0.5, if changes that span the cell count. In 14 cells the lowest site and the two weightiest saddles were converged again in a cell eight times as large, in r²SCAN at the lower cutoff and with no new search. The heights of 27 saddles moved by 0.12 eV (root mean square; 9% of the mean barrier), and by up to 0.3, while 1 didn't converge. None of those cells was of lowered density. Some of a site's depth in a hybrid may be a gain of the film's that r²SCAN lacks. The remaining tests were of single hops in such films. At the full cutoff and with opposite finite differences, 12 hops' r²SCAN prefactors moved by 0.08 of a decade (root mean square; 20%), but the harmonic approximation itself wasn't tested. At the same structures, 31 r²SCAN barriers differed in VASP by 0.05 eV (root mean square; 6%). Against the RPA at the same structures, 36 barriers of defects with H were on average 12% lower in r²SCAN, and 7 to 8% in HSE06 and DD-PBE0, while HISS's scattered by 12%. For 24 of bare vacancies, the root mean square difference was 5% in HSE06 and DD-PBE0, 10% in r²SCAN and 14% in HISS.", "lab_check": "Nothing that this method gives for defects in this film has been checked against measurements. Against six measured amorphous oxides with Sn or Mg, HSE06's gaps were on average 31% too narrow, and HISS's and DD-PBE0's 12 and 15% off (root mean squares). What follows is of the same method in oxides of In, Ga and Zn alone. For H⁺ in crystalline In₂O₃, HSE06's diffusivity at 450 °C was 6 times the measured one, within our bar of 30 times, but its activation energy was 44% (0.21 eV) too high, which misses our bar of 25%. In amorphous InGaZnO₄, HSE06's diffusivity (a geometric mean of eight cells) was off from four measured ones by a factor of 12 (from the logarithms' root mean square), within the bar of 30, being about 12 times too low at 100 °C and 19 times too high at 400. Its activation energy was 54% (0.44 eV) over the slope through those four, which misses the bar of 25%, and the other methods' were 46 to 68% over. The search was widened after the first comparison, in which HSE06 had a factor of 14 and 61%. The four are from one study, by way of a later paper's figure, of films rich in H whose ratio we took to be 1:1:1, and don't lie on one line: deuterium's slope up to 200 °C is 0.89 eV, and H's from 300 °C is 1.29. In crystalline ZnO, where we set no bar as measured slopes disagree, HSE06's diffusivity at 300 °C was about 85 times two measured ones, which traps may lower. Models of films' anneals and transistors' drift that were built on like calculations have missed their tests against measurements.", "cell": {"name": "cell 3", "atoms": "Sn31 Zn31 O93", "side_Å": 12.45, "film's_density_g/cm³": 6.2, "defects_per_cm³": "5e+20"}, "search": "420 relaxations and 360 tried hops gave 336 minima and 285 saddles that were kept. Of those, 6 sites and 12 tops were converged at 540 eV and kept, which in r²SCAN at 300 °C have 94% of the defect's time and 73% of the resistance. The main ones are given.", "lowest_sites": [{"site": "O 72 (Sn2Zn)", "hydrogen": [{"nearest_O_Å": 0.98, "next_O_Å": 1.89, "between_those_O_Å": 2.82, "nearest_O's_metals": "Zn at 2.06 Å (4 O), Sn at 2.24 Å (6 O), Sn at 2.34 Å (6 O)", "Bader_charge_e": 0.61}], "film's_change": {"furthest_move": "Zn by 0.28 Å"}, "over_the_lowest_eV": {"r²SCAN": 0.0, "HSE06": 0.0, "DD-PBE0": 0.0, "HISS": 0.0, "HSE06, relaxed": 0.0}, "share_of_the_defect's_time_in_r²SCAN": {"100 °C": "5%", "400 °C": "3%"}}, {"site": "O 96 (SnZn2)", "hydrogen": [{"nearest_O_Å": 0.997, "next_O_Å": 1.76, "between_those_O_Å": 2.73, "nearest_O's_metals": "Zn at 2.00 Å (4 O), Sn at 2.21 Å (6 O), Zn at 2.26 Å (4 O)", "Bader_charge_e": 0.62}], "film's_change": {"furthest_move": "Zn by 2.29 Å", "move_over_0.5_Å": "4 Zn and 4 O", "bonds_broken": "1 Sn–O and 4 Zn–O", "bonds_made": "1 Sn–O and 7 Zn–O"}, "over_the_lowest_eV": {"r²SCAN": 0.07, "HSE06": 0.15, "DD-PBE0": 0.18, "HISS": 0.37, "HSE06, relaxed": 0.14}, "share_of_the_defect's_time_in_r²SCAN": {"100 °C": "91%", "400 °C": "78%"}}], "lowest_way_across_in_r²SCAN": {"steps": 23, "sites": "O 144 (Sn2Zn), O 78 (Sn2Zn), O 109 (SnZn2), O 71 (SnZn2), O 137 (Sn2Zn), O 132 (Sn2Zn), O 119 (SnZn2), O 81 (SnZn2), O 90 (SnZn3), O 65 (SnZn3), O 144 (Sn2Zn)"}, "limiting_steps": [{"step": "the proton turns on its O", "top": "a saddle", "sites": ["Sn2Zn"], "H_moves_Å": 1.99, "film's_change": {"furthest_move": "Zn by 0.79 Å", "move_over_0.5_Å": "1 Zn", "bonds_broken": "1 Zn–O", "bonds_made": "1 Zn–O"}, "hydrogen": [{"nearest_O_Å": 0.968, "next_O_Å": 2.31, "between_those_O_Å": 3.15, "nearest_O's_metals": "Sn at 2.06 Å (6 O), Sn at 2.24 Å (6 O)", "Bader_charge_e": 0.59}], "atoms_within_3.5_Å_of_the_moving_H_xyz": "H 0.00 0.00 0.00; O -0.59 0.46 -0.62; O 1.76 -1.49 0.17; O 1.11 0.27 2.12; Zn 2.30 0.64 0.60; Zn 0.32 -2.42 -0.91; Sn 0.27 1.45 -2.20; Zn -1.81 -1.52 1.24; O -1.50 -2.18 -0.55; O 2.13 1.31 -1.16; Sn -2.68 1.24 -0.41; Sn 1.43 -1.75 2.21; O -0.34 -2.56 2.01; O 0.37 3.03 1.25; O -3.13 -0.11 1.07; O -1.64 2.57 -1.47", "imaginary_wavenumber_cm⁻¹": 259, "over_the_lowest_site_eV": {"r²SCAN": 1.06, "HSE06": 1.15, "DD-PBE0": 1.15, "HISS": 1.2, "HSE06, relaxed": 1.16}, "prefactor_from_r²SCAN's_lowest_site_THz": {"100 °C": 260.0, "200 °C": 230.0, "300 °C": 220.0, "400 °C": 210.0}, "share_of_the_network's_resistance_in_r²SCAN": {"100 °C": "76%", "400 °C": "38%"}, "sets_the_barrier_in": ["r²SCAN", "HSE06", "HSE06, relaxed"]}, {"step": "the proton turns on its O", "top": "a saddle", "sites": ["SnZn3"], "H_moves_Å": 2.53, "film's_change": {"furthest_move": "Zn by 0.60 Å", "move_over_0.5_Å": "1 Zn and 1 O", "bonds_broken": "1 Zn–O", "bonds_made": "1 Zn–O"}, "hydrogen": [{"nearest_O_Å": 0.963, "next_O_Å": 2.33, "between_those_O_Å": 3.26, "nearest_O's_metals": "Zn at 2.00 Å (4 O), Sn at 2.05 Å (6 O)", "Bader_charge_e": 0.58}], "atoms_within_3.5_Å_of_the_moving_H_xyz": "H 0.00 0.00 0.00; O -0.82 -0.19 0.47; O 1.65 -0.05 -1.64; O 0.32 2.30 0.20; Zn 2.08 1.17 -0.19; Zn -0.89 0.50 2.35; Sn -1.94 -1.62 -0.47; O -0.18 -2.46 -1.25; O -1.90 -0.65 -2.30; O 0.53 -0.59 2.99; Sn 0.03 -1.24 -2.93; O 2.99 0.45 1.32; O -2.47 2.05 -0.99; O 2.17 -2.61 0.73; O -1.73 -2.77 1.22", "imaginary_wavenumber_cm⁻¹": 278, "over_the_lowest_site_eV": {"r²SCAN": 1.02, "HSE06": 1.16, "DD-PBE0": 1.18, "HISS": 1.34, "HSE06, relaxed": 1.16}, "prefactor_from_r²SCAN's_lowest_site_THz": {"100 °C": 1200.0, "200 °C": 930.0, "300 °C": 820.0, "400 °C": 770.0}, "share_of_the_network's_resistance_in_r²SCAN": {"100 °C": "4%", "400 °C": "4%"}}, {"step": "the film rearranges about the defect", "top": "a saddle", "sites": ["Sn2Zn"], "H_moves_Å": 0.09, "film's_change": {"furthest_move": "Zn by 1.36 Å", "move_over_0.5_Å": "1 Zn", "bonds_broken": "2 Zn–O", "bonds_made": "2 Zn–O"}, "hydrogen": [{"nearest_O_Å": 0.98, "next_O_Å": 2.16, "between_those_O_Å": 3.08, "nearest_O's_metals": "Sn at 2.12 Å (6 O), Zn at 2.25 Å (4 O), Sn at 2.38 Å (6 O)", "Bader_charge_e": 0.59}], "atoms_within_3.5_Å_of_the_moving_H_xyz": "H 0.00 0.00 0.00; O -0.47 -0.25 -0.82; O 1.09 -0.34 1.83; Zn 2.36 0.02 0.36; O 0.35 2.38 0.99; Sn 0.28 0.91 -2.43; Zn 0.30 -2.31 -1.27; O 2.14 0.75 -1.38; O 1.86 -2.07 -0.10; Sn -2.69 0.59 -0.65; O -1.61 1.91 -1.70; Zn -1.79 -2.28 1.02; O -2.49 1.80 0.98; O -3.05 -0.75 0.84; O -1.44 -2.81 -0.81; Sn -1.04 2.04 2.35; Zn -0.38 3.21 -0.63; Sn 1.45 -2.36 1.93", "imaginary_wavenumber_cm⁻¹": 36, "over_the_lowest_site_eV": {"r²SCAN": 0.95, "HSE06": 1.06, "DD-PBE0": 1.08, "HISS": 1.2, "HSE06, relaxed": 1.07}, "prefactor_from_r²SCAN's_lowest_site_THz": {"100 °C": 350.0, "200 °C": 290.0, "300 °C": 270.0, "400 °C": 260.0}, "share_of_the_network's_resistance_in_r²SCAN": {"100 °C": "2%", "400 °C": "4%"}}, {"step": "the proton moves to another O", "top": "a saddle", "sites": ["SnZn3", "SnZn3"], "H_moves_Å": 1.63, "film's_change": {"furthest_move": "O by 0.32 Å"}, "hydrogen": [{"nearest_O_Å": 1.26, "next_O_Å": 1.29, "between_those_O_Å": 2.54, "nearest_O's_metals": "Zn at 1.97 Å (4 O), Sn at 2.13 Å (6 O), Zn at 2.15 Å (4 O)", "Bader_charge_e": 0.6}], "atoms_within_3.5_Å_of_the_moving_H_xyz": "H 0.00 0.00 0.00; O -0.95 0.82 -0.06; O 1.09 -0.69 -0.10; Zn 0.33 2.15 -0.76; O -0.98 -0.95 -2.12; Zn -1.44 -0.59 2.06; Zn 1.12 -1.23 -2.09; Zn 2.62 0.54 -0.21; O -0.24 0.98 2.52; Sn -2.57 -0.05 -1.15; O -2.55 -1.18 0.56; O 1.86 2.17 0.52; Zn -1.61 1.99 1.62; O 0.70 1.53 -2.55; O -0.03 -3.26 0.27; Sn 1.85 -2.65 0.54; Zn -1.05 -2.84 -1.38; Sn 1.51 1.85 2.55", "imaginary_wavenumber_cm⁻¹": 1341, "over_the_lowest_site_eV": {"r²SCAN": 0.99, "HSE06": 1.14, "DD-PBE0": 1.16, "HISS": 1.32, "HSE06, relaxed": 1.15}, "prefactor_from_r²SCAN's_lowest_site_THz": {"100 °C": 16000.0, "200 °C": 3200.0, "300 °C": 1400.0, "400 °C": 790.0}, "share_of_the_network's_resistance_in_r²SCAN": {"100 °C": "0%", "400 °C": "3%"}, "sets_the_barrier_in": ["DD-PBE0", "HISS"]}], "long-range_barrier_eV": {"r²SCAN": 1.06, "HSE06": 1.15, "DD-PBE0": 1.16, "HISS": 1.32, "HSE06, relaxed": 1.16}, "its_range_across_methods": {"eV": 0.26, "percent_of_their_mean": 22}, "that_barrier_plus_the_lowest_site's_formation_energy_eV": {"r²SCAN": -0.19, "HSE06": 0.01, "DD-PBE0": 0.37, "HISS": 0.48, "HSE06, relaxed": 0.06}, "level_(+1/−1)_between_the_lowest_forms,_with_H⁻_alone_at_−1,_from_the_conduction_edge_eV": {"r²SCAN": 1.18, "HSE06": 1.11, "DD-PBE0": 0.76, "HISS": 0.79, "HSE06, relaxed": 1.05}, "that_level_with_the_lower_of_H⁻_and_a_hydroxyl_beside_two_trapped_electrons_eV": {"r²SCAN": 0.54, "HSE06": 0.32, "DD-PBE0": -0.04, "HISS": -0.07, "HSE06, relaxed": 0.27}, "methods_agree_on_that_one's_sign": false, "diffusivity": {"100 °C": {"log10_of_D_in_cm²/s": {"r²SCAN": -15.6, "HSE06": -16.0, "DD-PBE0": -15.9, "HISS": -17.1, "HSE06, relaxed": -16.2}, "range_in_decades": 1.4, "log10_of_D_at_the_edge": {"r²SCAN": -15.6, "HSE06": -16.0, "DD-PBE0": -17.0, "HISS": -19.0, "HSE06, relaxed": -16.2}, "proton's_over_deuteron's_in_r²SCAN": 1.4}, "200 °C": {"log10_of_D_in_cm²/s": {"HSE06": -13.0, "DD-PBE0": -12.9, "HISS": -13.7, "HSE06, relaxed": -13.2}, "range_in_decades": 0.9, "log10_of_D_at_the_edge": {"HSE06": -13.0, "DD-PBE0": -13.6, "HISS": -15.3, "HSE06, relaxed": -13.2}, "proton's_over_deuteron's_in_r²SCAN": 1.4}, "300 °C": {"log10_of_D_in_cm²/s": {"r²SCAN": -11.0, "HSE06": -11.2, "DD-PBE0": -11.1, "HISS": -11.6, "HSE06, relaxed": -11.3}, "range_in_decades": 0.6, "log10_of_D_at_the_edge": {"r²SCAN": -11.0, "HSE06": -11.2, "HSE06, relaxed": -11.3}, "proton's_over_deuteron's_in_r²SCAN": 1.4}, "400 °C": {"log10_of_D_in_cm²/s": {"r²SCAN": -9.7, "HSE06": -9.9, "DD-PBE0": -9.9, "HISS": -10.2, "HSE06, relaxed": -10.0}, "range_in_decades": 0.5, "log10_of_D_at_the_edge": {"r²SCAN": -9.7, "HSE06": -9.9, "DD-PBE0": -10.1, "HISS": -11.1, "HSE06, relaxed": -10.0}, "proton's_over_deuteron's_in_r²SCAN": 1.5}}, "Arrhenius_fit_of_D": {"activation_energy_eV": {"r²SCAN": 0.98, "HSE06": 1.01, "DD-PBE0": 1.01, "HISS": 1.14, "HSE06, relaxed": 1.02}, "log10_of_D0_in_cm²/s": {"r²SCAN": -2.4, "HSE06": -2.3, "DD-PBE0": -2.3, "HISS": -1.6, "HSE06, relaxed": -2.3}}, "notes": ["The defect was undone at 55 minima of charge +1, and the film gained under 0.05 eV at each."], "run_times": ["rough r²SCAN relaxations of a search, in our DFT code, 61 runs (155 atoms): 32 to 323 s each on 4 vCPUs (AMD EPYC, Intel Xeon).", "rough r²SCAN searches for saddles, from guesses or nudged elastic bands, with their descents, in our DFT code, 359 runs (156 atoms): 75 to 3,223 s each on 4 vCPUs (AMD EPYC, Intel Xeon).", "rough r²SCAN nudged elastic bands with twice the images, and their saddles and descents, in our DFT code (156 atoms): 827 s on 8 vCPUs (Intel Xeon).", "r²SCAN relaxation and single point, in our DFT code, 6 runs (156 atoms): 204 to 733 s each on 8 vCPUs (AMD EPYC, Intel Xeon).", "single points in HSE06, DD-PBE0, HISS, with the search for lower states, in our DFT code, 18 runs (156 atoms): 36 to 78 s each on one H100.", "HSE06 relaxation and single point, in our DFT code, 6 runs (156 atoms): 22 to 28 s each on one H100.", "the whole cell's rough r²SCAN force constants, by finite differences, in our DFT code, 18 runs (156 atoms): 107 to 152 s each on one H100.", "r²SCAN saddle search and single point, in our DFT code, 12 runs (156 atoms): 200 to 639 s each on 8 vCPUs (AMD EPYC, Intel Xeon).", "HSE06 saddle search and single point, in our DFT code, 12 runs (156 atoms): 26 to 34 s each on one H100.", "the molecule H₂ in each method, in our DFT code (2 atoms): 148 s on 8 vCPUs (AMD EPYC)."]}